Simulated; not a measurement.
{"formula": "Cs3CdH5", "space_group": "I4/mcm", "property": "orbital make-up of the electronic states", "method": {"name": "r²SCAN, with Löwdin's projections of the states", "program": "our DFT code", "known_error": "In our tests on 61 crystals, our DFT code and VASP agreed within 0.05 eV on a centre and 1 point on a share nine times in ten, but another choice of orbitals often changes a share by 10 to 60% of itself, and typically moves a centre by 0.1 eV, or by 0.3 for an early metal's d and 0.7 for a metal's p."}, "notes": ["Our DFT code projects the states on free atoms' orbitals, made orthogonal by Löwdin's method, and our own script averages over energy, so counts and shares are approximate.", "A shell's centre is the mean energy of the middle 80% of its filled states, over all its element's atoms, and its marks are the means around their 10% and 90% points. Its count includes its share of the bonds, so a formally empty shell has one too.", "In our tests against measurement (in arXiv:1505.05245 and arXiv:2007.11150), r²SCAN put the d states of Zn and Cd 1.6 to 3.2 eV too high.", "Energies are from the valence-band top, and states are counted down to −12 eV, or −17 for Cs 5p and Cd 4d. A shell may have gaps between its marks, so its centre is a mean and needn't be a level. Weight in a distant band can pull a mark far out, and the centre too.", "The shares of the highest filled and the lowest empty state are means over any states that are degenerate with them. Those within 0.3 eV can differ, since a flatter band nearby can outweigh that state.", "The empty d shell of Cs isn't projected on, so the other atoms' shares take in part of that weight.", "These states are calculated without spin–orbit coupling, which would split Cs 5p.", "The remaining notes are on the crystal's structure and ground state.", "The gap in r²SCAN is typically 20 to 30% too narrow, by our tests."], "caution": "Some of these results are doubtful; see the notes after them.", "values": {"filled_shells": {"Cs 5p": {"electrons_per_atom": 6.0, "centre_eV": -8.6, "lower_mark_eV": -9.0, "upper_mark_eV": -8.2}, "Cd 4d": {"electrons_per_atom": 10.0, "centre_eV": -7.7, "lower_mark_eV": -7.9, "upper_mark_eV": -7.2}, "H 1s": {"electrons_per_atom": 1.6, "centre_eV": -1.77, "lower_mark_eV": -5.5, "upper_mark_eV": -0.6}}, "shares_within_0.3_eV_of_the_valence_band_top_percent": {"H 1s": 86, "the rest": 14}, "shares_within_0.3_eV_of_the_conduction_band_bottom_percent": {"H 1s": 3, "the rest": 97}, "shares_of_the_highest_filled_state_percent": {"H 1s": 92, "the rest": 8}, "shares_of_the_lowest_empty_state_percent": {"H 1s": 2, "the rest": 98}}, "structure": {"cell": {"a": 8.376, "c": 12.7}, "sites": [["Cs", "4a", 0, 0, 0.25], ["Cs", "8h", 0.1797, 0.6797, 0], ["Cd", "4b", 0, 0.5, 0.25], ["H", "4c", 0, 0, 0], ["H", "16l", 0.1243, 0.6243, 0.3365]], "relaxed_in": "r²SCAN", "starting_structure": "a calculated one from the Materials Project"}, "ground_state": {"method": "r²SCAN", "program": "our DFT code", "energy_above_hull_meV_per_atom": 0, "magnetic_order": "none"}, "notes_on_the_results": {"notes": ["The highest energy at which Cs 5p holds most of the states is −8.19 eV, and the next band begins 0.25 eV above that.", "The rest of the states lies in shells that aren't named, such as most elements' outer s, or in no orbital, as between the atoms. At the conduction-band bottom it is so large that the named shells are a poor description. Most metals' empty p shells aren't projected on, so their neighbours' counts and shares take in part of that weight."]}, "run_times": {"this_property": ["Our DFT code, r²SCAN single point with density of states (18 atoms, 4×4×4 k-mesh, 9×9×9 k-mesh for the density of states): 25 s on 16 vCPUs (AMD EPYC)."]}}